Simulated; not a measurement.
{"formula": "Ag5Co2F12", "space_group": "C2/m", "property": "refractive index and optical absorption", "method": {"name": "r²SCAN+U by independent particles, moved to HSE06's gap, without excitons, local fields, phonons or spin–orbit coupling", "program": "dft", "known_error": "We have no test on magnets, and in our tests on 54 other crystals with direct gaps over 1.2 eV, it missed the refractive index measured below the gap by 3% on average."}, "notes": ["HSE06 can hold up moments and open a false gap in a compound that is really a metal, as many with one d electron or a mixed valence are.", "The onsets share the error of HSE06's gap. In our tests on 44 magnetic insulators of 3d metals, HSE06 missed the measured gap, mostly an edge of absorption, by 0.7 eV on average, and was usually too wide.", "The remaining notes are on the crystal's structure and ground state.", "r²SCAN+U can choose the wrong magnetic order, or give one to a crystal that really has none."], "caution": "Some of these results are doubtful; see the notes after them.", "values": {"refractive_index_at_long_wavelengths": 2.08, "electronic_permittivity": 4.31, "refractive_index_at_589_nm": 2.47, "refractive_index_at_589_nm_by_polarisation": {"at 43° from c": 2.1, "at 24° from a": 2.66, "along b": 2.64}, "birefringence_at_long_wavelengths": 0.64, "birefringence_at_589_nm": 0.563, "abbe_number": null, "onset_of_direct_absorption_at_1_per_μm_eV": 1.6, "onset_above_band_gap_eV": 0.04, "onset_of_direct_absorption_at_10_per_μm_eV": 1.64, "direct_absorption_at_589_nm_per_μm": 24, "efficiency_of_an_ideal_solar_cell_0.5_μm_thick_by_direct_absorption_percent": 28.6}, "structure": {"cell": {"a": 12.495, "b": 6.1, "c": 7.482, "beta": 108.69}, "sites": [["Ag", "2a", 0, 0, 0], ["Ag", "4i", 0.2948, 0, 0.106], ["Ag", "4i", 0.3007, 0, 0.6908], ["Co", "4h", 0, 0.2487, 0.5], ["F", "4i", -0.0063, 0, 0.3292], ["F", "4i", 0.5037, 0, 0.6759], ["F", "8j", 0.1345, 0.2344, 0.0663], ["F", "8j", 0.1549, 0.2637, 0.5726]], "relaxed_in": "r²SCAN+U (U = 2.3 eV on Co)", "starting_structure": "a calculated one from the Alexandria database"}, "ground_state": {"method": "r²SCAN+U", "program": "dft", "energy_above_hull_meV_per_atom": 21, "magnetic_order": "antiferromagnetic"}, "notes_on_the_results": {"notes": ["Every transition is moved up by 1.39 eV, which makes the least direct gap 1.60 eV, as in HSE06. The band gap in HSE06 is 1.56 eV, and without phonons nothing is absorbed between the two.", "The transition across r²SCAN+U's least direct gap is weak: its Kane energy 2|p|²/m is 0.02 eV, as a mean over polarisations. That is summed over the 2 transitions within about 0.03 eV of the lowest. No transition at that point up to 3.0 eV higher has a mean Kane energy of 1 eV. But absorption is strong just above that gap, so the transition across the least direct gap doesn't describe the edge.", "Some polarisation reaches 1 per μm at 1.60 eV, and at 1.94 eV all of them do, a spread of 0.34 eV. The first polarisation lies at 31° from a and the last at 12° from c, 90° apart. In between, the strongest absorption falls back to 0.86 per μm, at 1.86 eV.", "Up to 9 eV, the mean ε₂, smoothed, has peaks of 5.0 at 2.4 eV, 1.3 at 5.7 eV and 1.7 at 8.1 eV.", "Light of 589 nm lies above the direct gap, so the index there is the real part of a complex one, which we haven't tested and which can change fast with the wavelength. The mean index doesn't rise from 656 nm to 486, where it is 2.59 and 1.81, so it has no Abbe number.", "Sunlight (AM1.5G) offers 26.9 mA/cm² above the band gap of 1.56 eV, of which a film 500 nm thick on a mirror, with no reflection at its front, absorbs 24.6. With only the radiative loss of a perfect absorber with that gap, a film's efficiency would be 28.6%. That is as uncertain as the absorption near the edge.", "The shift exceeds the gap that it corrects, so the strength of the absorption near the edge is uncertain. Where that absorption is strong, the index is uncertain too, even at long wavelengths. In a magnet one shift for all transitions is crude, and those within an ion's own shell, which colour many such crystals, are missing.", "The remaining notes are on the crystal's structure and ground state.", "The crystal has moments on Ag, which has no U, and in our tests on such compounds so narrow a gap in r²SCAN+U was typically a seventh of HSE06's."]}, "run_times": {"this_property": ["HSE06 single point with band energies (38 atoms, 12 k-points, bands at 6 k-points, spin-polarised): 88 s on 32 vCPUs (AMD EPYC).", "r²SCAN+U single point with independent-particle optics, 2 runs (38 atoms, 168 k-points, spin-polarised): 5.5 min (1 k-point for the optics, 64 empty bands) and 2.7 h (135 empty bands) on 16 vCPUs (AMD EPYC).", "Together these used 45 vCPU-hours."]}}